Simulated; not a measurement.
{"material": "amorphous Ge₂₁Sb₁₀Se₆₀Te₉", "nominal_atomic_percent": {"Ge": 21.0, "Sb": 10.0, "Se": 60.0, "Te": 9.0}, "how_its_cells_were_made": "A learned potential (a NEP) cooled 6 melts of about 100 atoms (starting temperature 1200 K) at 0.7 K/ps, under 0.3 GPa, and another, PET-MAD, annealed them. VASP, in r²SCAN+rVV10 without spin, then relaxed each glass's atoms and volume at 0 K. The melts were cooled under a load, which was chosen to bring six trial glasses near their measured densities. So fast a quench leaves more disorder than a real glass has, and the composition may really crystallise or unmix.", "cell": "Number 2 of 6. One cell's values scatter about the glass's.", "atoms_in_the_cell": {"Ge": 21, "Sb": 10, "Se": 60, "Te": 9}, "structure": {"method": "A learned potential's quench, last relaxed in r²SCAN+rVV10 by our DFT code.", "cubic_cell_side_angstrom": 14.603, "positions_angstrom": {"Ge": [[5.15, 9.81, 11.97], [13.16, 5.32, 11.17], [4.85, 12.19, 9.02], [7.97, 1.47, 9.3], [1.18, 3.92, 13.02], [0.84, 0.91, 13.58], [6.03, 4.3, 8.58], [14.03, 11.34, 6.19], [11.28, 3.19, 4.94], [2.34, 13.52, 6.51], [9.01, 1.52, 2.58], [4.49, 1.11, 8.62], [6.25, 3.87, 1.45], [13.37, 2.88, 7.15], [7.37, 9.62, 2.12], [7.98, 10.53, 13.06], [0.67, 8.1, 5.8], [13.26, 13.05, 12.28], [11.76, 1.62, 10.14], [1.22, 4.65, 4.75], [6.97, 7.55, 7.38]], "Sb": [[6.41, 6.81, 3.42], [7.53, 11.03, 6.9], [1.81, 10.12, 13.52], [3.53, 6.7, 7.16], [11.63, 9.83, 12.35], [14.29, 7.14, 0.07], [14.54, 10.94, 2.33], [11.05, 14.37, 0.55], [6.14, 13.24, 1.92], [3.15, 0.41, 2.72]], "Se": [[13.19, 0.75, 1.7], [2.69, 1.2, 7.09], [0.77, 4.25, 7.05], [9.0, 10.44, 0.59], [11.36, 4.11, 7.14], [8.92, 2.17, 12.67], [8.24, 3.82, 9.19], [11.87, 4.96, 3.4], [12.97, 7.19, 9.72], [14.59, 8.54, 12.52], [5.16, 8.53, 6.22], [7.18, 12.09, 9.26], [13.85, 2.68, 13.64], [10.92, 8.1, 10.38], [5.94, 11.75, 13.12], [4.01, 4.32, 2.35], [8.0, 5.78, 6.17], [3.67, 13.14, 1.01], [6.98, 1.65, 1.26], [8.48, 8.36, 3.8], [11.58, 0.17, 12.07], [1.72, 9.21, 1.33], [0.84, 4.74, 10.81], [0.79, 13.96, 11.8], [0.6, 12.59, 7.85], [12.5, 9.42, 2.17], [12.85, 11.92, 14.32], [2.39, 6.79, 4.6], [10.72, 2.37, 1.21], [0.58, 14.24, 1.02], [13.1, 1.66, 5.14], [13.85, 1.48, 9.03], [13.22, 7.31, 5.49], [9.64, 12.34, 6.26], [2.82, 2.19, 13.19], [3.83, 10.3, 10.05], [13.1, 11.28, 10.68], [12.49, 5.67, 13.42], [10.12, 0.66, 8.66], [5.75, 8.15, 1.26], [8.73, 8.96, 7.93], [1.85, 5.63, 14.5], [9.05, 2.41, 4.79], [5.35, 14.53, 4.05], [4.27, 3.22, 9.72], [3.21, 3.25, 4.39], [4.08, 14.07, 10.27], [1.18, 10.27, 4.81], [1.45, 13.71, 4.34], [8.03, 5.13, 2.27], [6.31, 11.21, 3.49], [5.77, 6.6, 9.28], [7.19, 8.58, 11.92], [9.67, 11.55, 11.8], [11.27, 3.88, 10.65], [9.53, 13.82, 2.71], [3.65, 8.36, 13.03], [6.54, 0.83, 7.47], [4.33, 12.24, 6.69], [1.61, 8.33, 7.95]], "Te": [[8.2, 4.68, 12.89], [10.98, 10.66, 3.99], [12.66, 12.75, 4.42], [7.07, 0.82, 11.66], [12.41, 9.65, 7.34], [11.22, 11.97, 8.4], [14.18, 4.35, 2.67], [5.62, 4.53, 13.58], [5.84, 4.42, 5.96]]}}, "density": {"method": "The volume that VASP's r²SCAN+rVV10 gave after the learned potential's quench.", "known_error": "It was about 4% under the measured density in 32 chalcogenide glasses and films.", "g_per_cm3": 4.6}, "thermal_conductivity": {"method": "Calculated by the harmonic theory of Allen and Feldman, in r²SCAN+rVV10 without spin, by our plane-wave PAW DFT code. That relaxed the cell's atoms again at its volume, to 0.003 eV/Å, and found its force constants by perturbation theory, at 300 eV and Γ. They were interpolated to 4×4×4 wavevectors, with the long-ranged forces of the Born charges. A mode's diffusivity sums its couplings to the others by the heat flux, and we gave that sum's delta function a Gaussian's standard deviation of 0.37 meV, which is four spacings of the lower half of the modes. The modes have Bose–Einstein statistics, and the structure is frozen at every temperature. Anharmonicity, the long free paths of sound waves, any electrons' heat and a film's interfaces are left out.", "known_error": "It usually reads low, and it failed its check on changes. For about 35 chalcogenide glasses and films at room temperature, it gave a median of about 0.75 of the measured value, and 0.6 to 1.15 for eight in ten. Most bulk selenides read about 0.7, as did Ge₂Sb₂Te₅, the best-measured film, while one laboratory's films and two Te-rich glasses mostly read high. It followed the changes among bulk Ge–Ga–Se glasses, but among like tellurides it did worse than assuming none. Other temperatures are unchecked, and many such glasses soften or crystallise below 600 K.", "at_300_k_w_per_m_k": 0.143, "along_x_y_and_z_at_300_k_w_per_m_k": [0.142, 0.149, 0.137], "by_temperature_w_per_m_k": {"100 K": 0.129, "150 K": 0.137, "200 K": 0.14, "250 K": 0.142, "300 K": 0.143, "400 K": 0.144, "500 K": 0.144, "600 K": 0.144}}, "dielectric_response": {"method": "Perturbation theory in r²SCAN+rVV10 by our DFT code, on one shifted k-point, with the ions' part from the harmonic modes at Γ. One soft mode can dominate that part in a cell.", "known_error": "These weren't checked against measurements, and defect levels in a quenched cell's gap can inflate them. In 99 chalcogenide cells the electronic constant was a median 6% above that of a method in VASP, and the static one 9%. In this cell, the program warned that the k-points may be too few for this response.", "electronic_dielectric_constant": 7.94, "static_dielectric_constant": 13.0, "mean_born_charges_e": {"Ge": 2.55, "Sb": 2.87, "Se": -1.42, "Te": 0.34}}, "run_times": ["r²SCAN+rVV10 relaxation, perturbation theory with a field and Allen–Feldman sums in our DFT code (100 atoms): 1,278 s on 16 vCPUs (AMD EPYC)."]}